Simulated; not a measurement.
{"formula": "Y2O3", "space_group": "C2/m", "property": "electric field gradients and quadrupole couplings", "method": {"name": "r²SCAN", "program": "dft", "known_error": "In our tests on 74 crystals, 83 quadrupole couplings of various elements lay typically 10% from the measured ones, and within 25% four times in five, though small ones can be far off."}, "notes": ["The gradients are for atoms at rest. Vzz is the tensor's principal value of largest size. A coupling is the size of eQVzz/h, for the isotope's tabulated quadrupole moment Q (Stone, IAEA, INDC(NDS)-0833, 2021). A site's number counts its element's sites in the structure's order.", "The remaining notes are on the crystal's structure and ground state.", "A real form can lie above another if it is made at high pressure or temperature. DFT can also misrank two forms, as r²SCAN puts rutile above anatase, and hcp Co above bcc.", "The gap in r²SCAN is typically 20 to 30% too narrow, by our tests."], "caution": "Some of these results are doubtful; see the notes after them.", "structure": {"cell": {"a": 13.947, "b": 3.489, "c": 8.613, "beta": 100.2}, "sites": [["Y", "4i", 0.1353, 0, 0.4875], ["Y", "4i", 0.1906, 0, 0.137], ["Y", "4i", 0.4671, 0, 0.1866], ["O", "2a", 0, 0, 0], ["O", "4i", 0.0291, 0, 0.6569], ["O", "4i", 0.2934, 0, 0.3767], ["O", "4i", 0.3254, 0, 0.0302], ["O", "4i", 0.3724, 0, 0.7177]], "relaxed_in": "r²SCAN", "starting_structure": "a calculated one from the Materials Project"}, "values": {"sites": {"Y1": {"Vzz_1e21_V_per_m2": 1.26, "asymmetry": 0.33}, "Y2": {"Vzz_1e21_V_per_m2": 6.93, "asymmetry": 0.68}, "Y3": {"Vzz_1e21_V_per_m2": 12.2, "asymmetry": 0.78}, "O1": {"Vzz_1e21_V_per_m2": -1.45, "asymmetry": 0.26, "Vzz_axis": "at 46° to its shortest bond (to Y)", "isotope": "17O", "quadrupole_coupling_size_MHz": 0.899, "highest_NQR_line_MHz": 0.266}, "O2": {"Vzz_1e21_V_per_m2": 0.82, "asymmetry": 0.97, "isotope": "17O", "quadrupole_coupling_size_MHz": 0.508, "highest_NQR_line_MHz": 0.135}, "O3": {"Vzz_1e21_V_per_m2": -1.57, "asymmetry": 0.98, "isotope": "17O", "quadrupole_coupling_size_MHz": 0.971, "highest_NQR_line_MHz": 0.258}, "O4": {"Vzz_1e21_V_per_m2": -1.22, "asymmetry": 0.19, "Vzz_axis": "at 21° to its shortest bond (to Y)", "isotope": "17O", "quadrupole_coupling_size_MHz": 0.756, "highest_NQR_line_MHz": 0.225}, "O5": {"Vzz_1e21_V_per_m2": -3.16, "asymmetry": 0.44, "Vzz_axis": "towards a neighbouring Y", "isotope": "17O", "quadrupole_coupling_size_MHz": 1.96, "highest_NQR_line_MHz": 0.567}}}, "ground_state": {"method": "r²SCAN", "program": "dft", "energy_above_hull_meV_per_atom": 34, "magnetic_order": "none"}, "notes_on_the_results": {"notes": ["By Löwdin's projections, O1's p orbital along the axis of Vzz holds 1.70 electrons, and the two across it 1.68 each on average; O3's p orbital along the axis of Vzz holds 1.69 electrons, and the two across it 1.67 each on average; O5's p orbital along the axis of Vzz holds 1.72 electrons, and the two across it 1.66 each on average. These counts move charge from anions to cations, so they compare only between sites with like neighbours, and to about 0.03 electron. So small an imbalance says little about the gradient.", "Where the asymmetry is near 1, Vzz's sign and axis say little.", "The remaining notes are on the crystal's structure and ground state.", "The crystal lies 34 meV per atom above another structure of this formula, a measured one (COD 1513300) in space group Ia-3."]}, "run_times": {"this_property": ["r²SCAN single point with electric field gradients (15 atoms, 225 k-points): 11 s on 16 vCPUs (Intel Xeon).", "r²SCAN single point (15 atoms, 225 k-points): 7 s on 16 vCPUs (AMD EPYC).", "Together these used 4.8 vCPU-minutes."]}}